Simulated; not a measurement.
{"formula": "RbI", "space_group": "Fm-3m", "property": "band gap under pressure", "method": {"name": "r²SCAN+rVV10, from cells of slightly less and more volume with the shape and atoms relaxed, at 0 K", "program": "dft", "known_error": "In our tests of r²SCAN on nine mostly stiff crystals without moments, the gap's dE/d ln V was on average 1.0 eV from the measured one and its dE/dP 7 meV per GPa, though a soft crystal's error per GPa can be many times that."}, "notes": ["The slopes leave out spin–orbit coupling, which can change them.", "The remaining notes are on the crystal's structure and ground state.", "The gap of a halide in r²SCAN+rVV10 is typically 25 to 35% too narrow, by our tests.", "With spin–orbit coupling a gap in r²SCAN+rVV10 is usually too narrow, so it needn't be nearer the real one than the gap without."], "values": {"gap_slope_with_pressure_meV_per_GPa": 191, "gap_slope_with_log_volume_eV": -2.41, "least_direct_gap_slope_with_log_volume_eV": -2.41, "hydrostatic_bulk_modulus_GPa": 12.6}, "measured": ["The measured bulk modulus is 11 GPa, at room temperature (assessed by Solovyeva and von Lilienfeld, arXiv:1605.08080, 2016).", "Crystals usually soften as they warm, so a modulus that is measured at room temperature tends to lie below the true one at 0 K.", "Measured: bulk modulus 10.48 GPa (rocksalt, 298 K, isothermal, from compiled elastic constants).", "Measured: bulk modulus 10.6 GPa (rocksalt, 293 K).", "Measured: pressure slope of the gap 197 meV/GPa (NaCl structure, from exciton energy shift)."], "structure": {"cell": {"a": 7.302}, "sites": [["Rb", "4a", 0, 0, 0], ["I", "4b", 0.5, 0.5, 0.5]], "relaxed_in": "r²SCAN+rVV10", "starting_structure": "a measured one from the Crystallography Open Database"}, "ground_state": {"method": "r²SCAN+rVV10", "program": "dft", "energy_above_hull_meV_per_atom": 0, "band_gap_eV": 4.43, "band_gap_with_spin_orbit_eV": 4.12, "magnetic_order": "none"}, "notes_on_the_results": {"notes": ["With 2% less and more volume (steps of 0.02 in ln V), and the shape and atoms relaxed, the pressure changes by +0.27 and −0.24 GPa, which is a bulk modulus of 12.6 GPa.", "The r²SCAN+rVV10 gap changes by +49 meV when squeezed and by −47 meV when stretched, so dE/d ln V is −2.41 eV and dE/dP is 190.7 meV per GPa.", "The gap stays direct, so the least direct gap has nearly the same slope."]}, "run_times": {"this_property": ["r²SCAN+rVV10 relaxation in a fixed cell, 3 runs (2 atoms, 7×7×7 k-mesh, 1 step): 5 to 7 s each on 4 vCPUs (AMD EPYC), summing to 18 s.", "r²SCAN+rVV10 single point with band energies, 3 runs (2 atoms, 5×5×5 k-mesh, bands at 20 k-points): 5 to 6 s each on 4 vCPUs (AMD EPYC), summing to 16 s.", "Together these used 2.3 vCPU-minutes."]}}